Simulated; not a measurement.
{"formula": "C6H8FeN4O3", "space_group": "P-1", "property": "electric field gradients and quadrupole couplings", "method": {"name": "r²SCAN+rVV10", "program": "dft", "known_error": "In our tests on 74 crystals, 83 quadrupole couplings of various elements lay typically 10% from the measured ones, and within 25% four times in five, though small ones can be far off."}, "notes": ["The gradients are for atoms at rest. Vzz is the tensor's principal value of largest size. A coupling is the size of eQVzz/h, for the isotope's tabulated quadrupole moment Q (Stone, IAEA, INDC(NDS)-0833, 2021). A site's number counts its element's sites in the structure's order.", "Our tests had no ²H, and no ¹⁴N in a molecule. Where water or a CH₃, NH₃ or NH₄ group turns, a measured coupling is an average, and can be far smaller.", "The remaining notes are on the crystal's structure and ground state.", "In a crystal of molecules, the gap in r²SCAN+rVV10 was typically 35 to 45% narrower than by G₀W₀ in our tests."], "caution": "Some of these results are doubtful; see the notes after them.", "values": {"sites": {"Fe": {"Vzz_1e21_V_per_m2": 3.27, "asymmetry": 1.0}, "C1": {"Vzz_1e21_V_per_m2": -6.36, "asymmetry": 0.18}, "C2": {"Vzz_1e21_V_per_m2": 3.68, "asymmetry": 0.08}, "C3": {"Vzz_1e21_V_per_m2": -2.08, "asymmetry": 0.77}, "C4": {"Vzz_1e21_V_per_m2": -3.49, "asymmetry": 0.23}, "C5": {"Vzz_1e21_V_per_m2": -2.35, "asymmetry": 0.49}, "C6": {"Vzz_1e21_V_per_m2": 3.53, "asymmetry": 0.09}, "O1": {"Vzz_1e21_V_per_m2": 1.79, "asymmetry": 0.49, "isotope": "17O", "quadrupole_coupling_size_MHz": 1.11, "highest_NQR_line_MHz": 0.319}, "O2": {"Vzz_1e21_V_per_m2": 10.4, "asymmetry": 0.42, "isotope": "17O", "quadrupole_coupling_size_MHz": 6.45, "highest_NQR_line_MHz": 1.87}, "O3": {"Vzz_1e21_V_per_m2": 10.2, "asymmetry": 0.43, "isotope": "17O", "quadrupole_coupling_size_MHz": 6.29, "highest_NQR_line_MHz": 1.82}, "N1": {"Vzz_1e21_V_per_m2": -5.43, "asymmetry": 0.09, "Vzz_axis": "at 89° to its shortest bond (to C)", "isotope": "14N", "quadrupole_coupling_size_MHz": 2.68, "highest_NQR_line_MHz": 2.07}, "N2": {"Vzz_1e21_V_per_m2": -5.49, "asymmetry": 0.11, "Vzz_axis": "at 90° to its shortest bond (to C)", "isotope": "14N", "quadrupole_coupling_size_MHz": 2.71, "highest_NQR_line_MHz": 2.11}, "N3": {"Vzz_1e21_V_per_m2": 2.39, "asymmetry": 0.56, "Vzz_axis": "at 90° to its shortest bond (to O)", "isotope": "14N", "quadrupole_coupling_size_MHz": 1.18, "highest_NQR_line_MHz": 1.05}, "N4": {"Vzz_1e21_V_per_m2": 2.29, "asymmetry": 0.68, "Vzz_axis": "at 89° to its shortest bond (to O)", "isotope": "14N", "quadrupole_coupling_size_MHz": 1.13, "highest_NQR_line_MHz": 1.04}, "H1": {"Vzz_1e21_V_per_m2": 2.73, "asymmetry": 0.08, "isotope": "2H", "quadrupole_coupling_size_MHz": 0.189, "highest_NQR_line_MHz": 0.145}, "H2": {"Vzz_1e21_V_per_m2": 3.02, "asymmetry": 0.1, "isotope": "2H", "quadrupole_coupling_size_MHz": 0.209, "highest_NQR_line_MHz": 0.162}, "H3": {"Vzz_1e21_V_per_m2": 2.73, "asymmetry": 0.08, "isotope": "2H", "quadrupole_coupling_size_MHz": 0.188, "highest_NQR_line_MHz": 0.145}, "H4": {"Vzz_1e21_V_per_m2": 2.81, "asymmetry": 0.07, "isotope": "2H", "quadrupole_coupling_size_MHz": 0.194, "highest_NQR_line_MHz": 0.149}, "H5": {"Vzz_1e21_V_per_m2": 2.8, "asymmetry": 0.07, "isotope": "2H", "quadrupole_coupling_size_MHz": 0.194, "highest_NQR_line_MHz": 0.149}, "H6": {"Vzz_1e21_V_per_m2": 2.96, "asymmetry": 0.1, "isotope": "2H", "quadrupole_coupling_size_MHz": 0.204, "highest_NQR_line_MHz": 0.158}, "H7": {"Vzz_1e21_V_per_m2": 2.75, "asymmetry": 0.08, "isotope": "2H", "quadrupole_coupling_size_MHz": 0.19, "highest_NQR_line_MHz": 0.146}, "H8": {"Vzz_1e21_V_per_m2": 2.73, "asymmetry": 0.07, "isotope": "2H", "quadrupole_coupling_size_MHz": 0.188, "highest_NQR_line_MHz": 0.145}}}, "structure": {"cell": {"a": 6.792, "b": 7.509, "c": 9.311, "alpha": 77.34, "beta": 71.97, "gamma": 78.68}, "sites": [["Fe", "2i", 0.2696, 0.2835, 0.1349], ["C", "2i", 0.0247, 0.2079, 0.2246], ["C", "2i", 0.143, 0.762, 0.1131], ["C", "2i", 0.2048, 0.7167, 0.3691], ["C", "2i", 0.246, 0.4597, 0.2683], ["C", "2i", 0.2551, 0.5716, 0.4724], ["C", "2i", 0.3347, 0.2312, 0.4855], ["O", "2i", 0.1299, 0.8546, 0.7204], ["O", "2i", 0.2882, 0.4392, 0.8292], ["O", "2i", 0.4363, 0.0268, 0.82], ["N", "2i", 0.1993, 0.6464, 0.2454], ["N", "2i", 0.2792, 0.4162, 0.4093], ["N", "2i", 0.2788, 0.3866, 0.9592], ["N", "2i", 0.4464, 0.1091, 0.1667], ["H", "2i", 0.0265, 0.2132, 0.8664], ["H", "2i", 0.1746, 0.8625, 0.371], ["H", "2i", 0.2016, 0.8931, 0.0918], ["H", "2i", 0.2148, 0.6946, 0.0138], ["H", "2i", 0.2264, 0.1421, 0.485], ["H", "2i", 0.2764, 0.5639, 0.5834], ["H", "2i", 0.3253, 0.2367, 0.6032], ["H", "2i", 0.4934, 0.1757, 0.4276]], "relaxed_in": "r²SCAN+rVV10", "starting_structure": "a measured one from the Crystallography Open Database"}, "ground_state": {"method": "r²SCAN+rVV10", "program": "dft", "energy_above_hull_meV_per_atom": 391, "magnetic_order": "none"}, "notes_on_the_results": {"notes": ["By Löwdin's projections, N1's p orbital along the axis of Vzz holds 1.47 electrons, and the two across it 1.19 each on average; N2's p orbital along the axis of Vzz holds 1.47 electrons, and the two across it 1.18 each on average; N3's p orbital along the axis of Vzz holds 1.17 electrons, and the two across it 1.17 each on average. These counts move charge from anions to cations, so they compare only between sites with like neighbours, and to about 0.03 electron. In our tests such counts followed large changes of a gradient, but not always those of about 10%.", "Where the asymmetry is near 1, Vzz's sign and axis say little.", "The remaining notes are on the crystal's structure and ground state.", "Its volume ends 9% smaller than in the measured structure from which it began. The calculation leaves out thermal and zero-point expansion."]}, "run_times": {"this_property": ["r²SCAN+rVV10 single point with electric field gradients (44 atoms, 96 k-points): 18 s on 16 vCPUs (AMD EPYC).", "r²SCAN+rVV10 single point (44 atoms, 96 k-points): 28 s on 16 vCPUs (AMD EPYC).", "Together these used 12 vCPU-minutes."]}}